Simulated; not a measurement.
{"property": "capture of carriers at a defect's level", "host": "diamond", "formula": "C", "space_group": "Fd-3m", "defect": "Au on a site of C", "symbol": "Au_C", "level": "(-1/-2)", "series": ["Capture at the levels of Au_C in diamond", "Capture at the (-1/-2) level of Au_C in diamond, alone and with a neighbouring defect", "Capture at the (-1/-2) level of defects on a site of C in diamond", "Capture at the (-1/-2) level of Au on a group-IV site, in several hosts"], "method": "Every value is calculated by DFT, and not measured, in our plane-wave PAW DFT code. Each is under its method's name: the screened hybrid HSE06; DD-r²SCAN, which is r²SCAN with a share of 1/ε∞ = 0.173 of unscreened exact exchange; the middle-range hybrid HISS; or plain r²SCAN, whose gap is too narrow. The cell has 216 sites, on r²SCAN's lattice, with a shifted 2×2×2 k-mesh and smooth cutoffs centred on 390 eV (HSE06 and HISS) and 420 eV (DD-r²SCAN and r²SCAN). Each charge's start came from a search of many sites, shapes and spins in r²SCAN and HSE06. HSE06 relaxed those starts. To find two states that a downhill path joins, one charge's structure is then given the other charge and relaxed. Each method relaxed both states at those spins, and followed each along the line through the minima, with closed shells kept unpolarised. Lower electronic states were searched for at both minima's structures, and not at the other points. The points take a looser SCF tolerance than the default, which moved a test's energy by under 0.2 meV. Where the carrier leaves its orbital on the defect, the difference of the two curves is extended as a straight line. Levels have Kumagai and Oba's correction (Phys. Rev. B 89, 195205), and count from that method's own band edges. Cross-sections follow Alkauskas, Yan and Van de Walle (Phys. Rev. B 90, 075202), on each method's anharmonic curves. All take HSE06's electron–phonon coupling with the bands within 26 meV of the edge, uncorrected for the cell's charge, and a point charge's Sommerfeld factor at HSE06's harmonic mean mass. That analysis is by our own code. There is no spin–orbit coupling, dispersion term, vibrational entropy or narrowing of the gap by vibrations.", "lab_check": {"result": "This kind missed most of the marks that were set before it was compared with measurements. Only its levels passed. The figures are HSE06's, mostly for Si, Ge and GaN, and no gate oxide or silicon nitride was checked.", "levels": "Passed in HSE06 and DD-r²SCAN, and missed in the other two. 55 of 57 were found, and missed by 0.13 eV on average (10% of the gap), and by up to 0.67. DD-r²SCAN's missed by 0.13, HISS's by 0.18 and r²SCAN's by 0.28. Differences within a host missed by 0.14 eV, which is 90% of their mean size, though those over 0.2 eV had the right sign in 93% of pairs. The only three in oxides (Ga₂O₃ and ZnO) were all about 0.4 eV too shallow (34 to 71% of their depth). HSE06's gaps of GaN and AlN are 8% too narrow, and the other hybrids' 5 to 16% too wide. Oxides' gaps may be further off.", "relaxation_energies": "Missed. 20 were too large by 0.17 eV on average (53% of the measured mean), as an offset and not a factor, and the other hybrids' were larger still. In GaN about 0.07 eV of that comes from how the measured ones are defined. Changes within a host were good to 28%, and those over 0.1 eV had the right sign in 96% of pairs. Ten phonon energies were 37% too low, largely as they leave out the ions beyond the cell.", "light": "Missed. All 16 energies were too low, by 0.45 eV on average (17%; DD-r²SCAN's missed by 12% and HISS's by 11%) and by up to 1.3 in ZnO, though changes over 0.2 eV within a host all had the right sign. Ten widths in GaN were within 11% on average, but their order was unreliable.", "cross_sections": "Missed badly. 30 of 44 got a value. The 16 that release under three times their relaxation energy were off by a median factor of 10, and by up to 10⁵. The other 14 were off by a median factor of about 6,000, and by up to 10¹⁰ or more, nearly all too low, as were all 7 at attractive centres.", "barriers": "Missed. The cross-sections' own had a value for only 11, which missed by 0.02 eV on average, or as much as their size. Of the 16 classical barriers on the curves, 8 were under 0.1 eV, and the rest were 0.12 to 2.3 eV. So a high barrier or a small cross-section here doesn't show that the real capture is slow."}, "known_error": "A random sample, of 69 levels of 25 defects, was repeated in HSE06 in a cell about twice as large, at one k-point. In gaps over 2 eV the levels moved by 0.3% of the gap on average, the relaxation energies by 1.5% of their mean and the barriers by 5% of theirs. In narrower gaps those were 1.3%, 7% and 27%, the last mostly in a few cases. Cross-sections typically moved under twofold, but at worst by over 10⁵ (in Ge). By the later, fuller set of those repeats, about one in nine distances between the minima, and one in seven Huang–Rhys factors, moved by 10% or more. Searching 26 crossings in all coordinates changed their barriers by about 20% of their mean, and lowered 5 by over 0.1 eV. In a small cell, VASP's HSE06 repeated 172 sums of the two relaxation energies to 0.3% of their mean in the wider gaps, and to 0.5% in the narrower. In one more it ended in another electronic state, and was 55% higher. A barrier that rests on an extended curve is rough. Searching 47 defects again, with three times the random moves, found a state that was over 0.1 eV lower at 5 of their 154 stable charges (3%), all in oxides.", "definitions": "Q is the mass-weighted distance along the straight line from the higher charge's minimum (x = 0) to the lower's (x = 1). A charge's relaxation energy is its energy at the other's structure above its own minimum. Its phonon energy is from the cell's curvature along Q about that minimum, and its Huang–Rhys factor counts the phonons in its relaxation. A barrier on the curves is the least classical energy at which the two states meet, with the carrier at its band's edge. Tunnelling or a crossing off the line can make a real activation energy far lower, and a repulsive centre's field adds to it. Marcus's is (released − λ)²/4λ, for the mean relaxation energy λ, where the two are within twofold. A capture is inverted if it releases more than the final charge's relaxation energy. Light's energies are vertical ones, between the level and that band's edge. They're given where they lie in the gap and both charges keep the carrier on the defect, and don't show that it glows. A width is at half height, for a Gaussian. It takes one vibration along the line for all those in the cell, and so is narrower than they would give wherever soft and stiff ones both take part. A cross-section is for direct capture by many phonons alone, into one final structure, and is the coefficient over √(3kT/m), with the density-of-states mass. It leaves out capture through excited or hydrogen-like states, other vibrations, Auger capture and light, so a real one can be far larger. The carrier is taken to be in its band, though many oxides trap holes by themselves. A host's atom between the sites, with an empty site beside it, has sometimes just swung aside by about 1 Å, with its bonds whole. A small v is a vacancy.", "notes_with_values_in_HSE06_unless_they_name_another_method": ["Some of these results are doubtful; see the notes after them."], "band_gap_eV": {"HSE06": 5.29, "DD-r²SCAN": 5.59, "HISS": 6.02, "r²SCAN": 4.36}, "level_above_valence_band_eV": {"HSE06": 4.6, "DD-r²SCAN": 4.8, "HISS": 5.06, "r²SCAN": 4.12}, "distance_between_the_minima_u½Å": {"HSE06": 1.22, "DD-r²SCAN": 1.23, "HISS": 1.27, "r²SCAN": 1.11}, "longest_move_of_an_atom_Å": {"HSE06": 0.08, "DD-r²SCAN": 0.08, "HISS": 0.08, "r²SCAN": 0.07}, "states": [{"charge": -1, "net_spin_μB": 2, "structure_in_HSE06": "One Au lies on a 4-fold site of C, with 6 C at 1.89 to 2.54 Å.", "relaxation_energy_eV": {"HSE06": 0.15, "DD-r²SCAN": 0.16, "HISS": 0.17, "r²SCAN": 0.14}, "phonon_energy_meV": {"HSE06": 28, "DD-r²SCAN": 29, "HISS": 29, "r²SCAN": 31}, "Huang_Rhys_factor": {"HSE06": 5.2, "DD-r²SCAN": 5.5, "HISS": 5.9, "r²SCAN": 4.5}}, {"charge": -2, "net_spin_μB": 1, "structure_in_HSE06": "One Au lies on a 4-fold site of C, with 7 C at 1.91 to 2.52 Å.", "relaxation_energy_eV": {"HSE06": 0.14, "DD-r²SCAN": 0.15, "HISS": 0.16, "r²SCAN": 0.13}, "phonon_energy_meV": {"HSE06": 30, "DD-r²SCAN": 30, "HISS": 30, "r²SCAN": 31}, "Huang_Rhys_factor": {"HSE06": 4.8, "DD-r²SCAN": 5.0, "HISS": 5.4, "r²SCAN": 4.3}}], "electron_capture": {"reaction": "Au_C(-1) + e⁻ → Au_C(-2)", "centre": "repulsive", "energy_released_eV": {"HSE06": 0.7, "DD-r²SCAN": 0.79, "HISS": 0.96, "r²SCAN": 0.24}, "barrier_rests_on_an_extended_curve_in": "HSE06, DD-r²SCAN, HISS and r²SCAN", "barrier_on_the_curves_eV": {"r²SCAN": 0.02}, "Marcus's_barrier_eV": {"HSE06": 0.52, "DD-r²SCAN": 0.65, "HISS": 0.92, "r²SCAN": 0.02}, "emitted_light_eV": {"HSE06": 0.56, "DD-r²SCAN": 0.63, "HISS": 0.79, "r²SCAN": 0.11}, "its_width_at_0_K_eV": {"HSE06": 0.14, "DD-r²SCAN": 0.15, "HISS": 0.16}, "absorbed_light_that_frees_the_carrier_eV": {"HSE06": 0.85, "DD-r²SCAN": 0.94, "HISS": 1.13, "r²SCAN": 0.38}, "doubts_on_the_cross_section": "In HSE06 the capture releases over three times its relaxation energy, where one vibration gives far too little, and other routes usually take over. The coupling is that of one of several orbitals of nearly the same energy, so the carrier's own may differ.", "direct_multiphonon_cross_section_at_300_K_cm²": {"HSE06": "under 1e-24", "DD-r²SCAN": "under 1e-24", "HISS": "under 1e-24", "r²SCAN": 1.4e-19}, "in_HSE06": {"coupling_eV_per_u½Å": 0.0081, "coupling_taken_at": "Au_C(-2)", "Sommerfeld_factor_at_300_K": 0.00065}}, "hole_capture": {"reaction": "Au_C(-2) + h⁺ → Au_C(-1)", "centre": "attractive", "energy_released_eV": {"HSE06": 4.6, "DD-r²SCAN": 4.8, "HISS": 5.06, "r²SCAN": 4.12}, "barrier_rests_on_an_extended_curve_in": "HSE06, DD-r²SCAN, HISS and r²SCAN", "barrier_on_the_curves_eV": {"HSE06": "over 2.5", "DD-r²SCAN": "over 2.5", "HISS": "over 2.5", "r²SCAN": "over 2.5"}, "Marcus's_barrier_eV": {"HSE06": "over 2.5", "DD-r²SCAN": "over 2.5", "HISS": "over 2.5", "r²SCAN": "over 2.5"}, "emitted_light_eV": {"HSE06": 4.45, "DD-r²SCAN": 4.64, "HISS": 4.89, "r²SCAN": 3.97}, "its_width_at_0_K_eV": {"HSE06": 0.16, "DD-r²SCAN": 0.16, "HISS": 0.17, "r²SCAN": 0.15}, "absorbed_light_that_frees_the_carrier_eV": {"HSE06": 4.74, "DD-r²SCAN": 4.95, "HISS": 5.23, "r²SCAN": 4.25}, "doubts_on_the_cross_section": "In HSE06 the capture releases over three times its relaxation energy, where one vibration gives far too little, and other routes usually take over. The coupling is that of one of several orbitals of nearly the same energy, so the carrier's own may differ. An attractive centre often captures much faster through its hydrogen-like states.", "direct_multiphonon_cross_section_at_300_K_cm²": {"HSE06": "under 1e-24", "DD-r²SCAN": "under 1e-24", "HISS": "under 1e-24", "r²SCAN": "under 1e-24"}, "in_HSE06": {"coupling_eV_per_u½Å": 0.011, "coupling_taken_at": "Au_C(-1)", "Sommerfeld_factor_at_300_K": 32.0}}, "agreement_between_methods": {"the_level_lies": {"in the gap's upper half": "HSE06, DD-r²SCAN, HISS and r²SCAN"}, "the_lower_barrier_on_the_curves_is": {"the electron's": "HSE06, DD-r²SCAN, HISS and r²SCAN"}, "the_electron's_capture_is": {"inverted": "HSE06, DD-r²SCAN, HISS and r²SCAN"}, "the_hole's_capture_is": {"inverted": "HSE06, DD-r²SCAN, HISS and r²SCAN"}, "range_of_λ_among_the_hybrids_as_percent_of_its_mean": 15}, "atoms_in_HSE06": {"orbital_that_takes_the_carrier": "By Löwdin's projections at x = 0.5 and one k-point, which can make like atoms differ, it has 26% on C4 (mostly p), 24% on C2 (mostly p) and 22% on Au1 (mostly d), and 3% on the half of the atoms that is furthest from the defect.", "bonds_and_near_distances_that_change_most_Å_from_-1_to_-2": ["C2–C4 3.05 → 3.17", "C5–Au1 2.543 → 2.598", "C9–Au1 2.575 → 2.524", "C8–Au1 2.571 → 2.524", "C7–C2 1.502 → 1.472", "C10–C4 1.501 → 1.472", "C6–Au1 2.544 → 2.524"], "columns": "atom | place at x = 0, in Å from the defect's middle | move to x = 1, in Å | moments at x = 0 and 1, in μB", "nearest_atoms": ["Au1 | 0.00 0.00 0.00 | 0.00 0.07 0.01 | 0.55 0.29", "C1 | 1.10 -1.10 -1.09 | -0.04 -0.01 0.03 | 0.02 0.04", "C2 | -1.14 1.15 -1.01 | -0.04 -0.01 -0.05 | 0.22 0.04", "C3 | -1.14 -1.01 1.15 | 0.03 -0.01 -0.03 | 0.23 0.22", "C4 | 1.01 1.14 1.15 | 0.05 0.00 0.04 | 0.23 0.04", "C5 | 0.00 -1.80 -1.79 | -0.01 0.00 0.01 | 0.01 0.00", "C6 | 1.80 0.00 -1.79 | -0.02 -0.01 0.02 | 0.01 0.02", "C7 | -1.87 0.07 -1.77 | -0.02 0.00 -0.02 | 0.03 0.00", "C8 | -0.07 1.87 -1.77 | -0.01 -0.01 -0.01 | 0.03 0.02", "C9 | 1.77 1.87 0.07 | 0.01 -0.01 0.01 | 0.03 0.02", "C10 | 1.77 0.07 1.87 | 0.02 0.00 0.02 | 0.03 0.00"]}, "curves_in_HSE06": {"columns": "x | Q in u½Å | the cell's energy in eV above its own minimum, of Au_C(-1) | of Au_C(-2). Brackets mark a point that the curve leaves out, as one charge's electrons are changing their state there or before it, and a dash one that wasn't obtained.", "points": ["-4.07 | -4.94 | 2.614 | –", "-3.05 | -3.70 | 1.416 | –", "-2.04 | -2.48 | 0.613 | –", "-0.98 | -1.19 | 0.138 | (0.316)", "0.00 | 0.00 | 0.000 | 0.143", "0.25 | 0.30 | 0.009 | 0.082", "0.50 | 0.61 | 0.036 | 0.037", "0.75 | 0.91 | 0.083 | 0.010", "1.00 | 1.22 | 0.149 | 0.000", "1.97 | 2.39 | (0.239) | 0.157", "2.86 | 3.48 | – | 0.619", "3.75 | 4.56 | – | 1.412", "4.67 | 5.68 | – | 2.610"]}, "host_crystal": {"primitive_cell_Å": ["0.0000 1.7799 -1.7799", "-1.7799 -1.7799 0.0000", "0.0000 1.7799 1.7799"], "supercell_matrix": [[-3, 0, 3], [-3, 0, -3], [-3, -6, -3]], "nearest_image_Å": 10.7, "means_over_directions_in_r²SCAN": {"optical_permittivity": 5.78, "static_permittivity": 5.78}, "masses_of_one_band_and_valley_in_HSE06": {"electron": {"density_of_states": 0.48, "harmonic_mean": 0.37}, "hole": {"density_of_states": 0.61, "harmonic_mean": 0.33}}}, "notes_on_the_results": {"notes_with_values_in_HSE06_unless_they_name_another_method": ["In r²SCAN the carrier changes its orbital on the defect between the minima. The curves keep to one orbital, so barriers beyond that change are less sure."]}, "run_times": ["HSE06 relaxation and search for lower electronic states in our DFT code, 3 runs (216 atoms): 27 to 38 s each on one H100.", "HSE06 in our DFT code: both charges' relaxations, the points of both curves, and the searches for lower electronic states (216 atoms): 254 s on one H100.", "HSE06 relaxation of the perfect supercell, and band edges in the primitive cell, in our DFT code (216 atoms): 9 s on one H200.", "HSE06 electron–phonon couplings with the band edges in our DFT code (216 atoms): 152 s on one H100.", "DD-r²SCAN in our DFT code: both charges' relaxations, the points of both curves, and the searches for lower electronic states (216 atoms): 337 s on one H100.", "DD-r²SCAN relaxation of the perfect supercell, and band edges in the primitive cell, in our DFT code (216 atoms): 13 s on one H100.", "HISS in our DFT code: both charges' relaxations, the points of both curves, and the searches for lower electronic states (216 atoms): 339 s on one H100.", "HISS relaxation of the perfect supercell, and band edges in the primitive cell, in our DFT code (216 atoms): 27 s on one H200.", "r²SCAN in our DFT code: both charges' relaxations, the points of both curves, and the searches for lower electronic states (216 atoms): 1,562 s on 32 vCPUs (AMD EPYC 9755).", "r²SCAN relaxation of the perfect supercell, and band edges in the primitive cell, in our DFT code (216 atoms): 27 s on 32 vCPUs (AMD EPYC 9755)."]}